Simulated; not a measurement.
{"formula": "CuCo5O8", "space_group": "R-3m", "property": "altermagnetism and spin splitting", "method": {"name": "r²SCAN+U (U = 2.3 eV on Co)", "program": "dft", "known_error": "Its classing of a given order agreed with a second analysis for all 137 antiferromagnets in our tests, so it is as sure as the calculated order and structure."}, "notes": ["These values belong to the calculated collinear order, which may well not be the real one, and another order would have others.", "The remaining notes are on the crystal's structure and ground state.", "r²SCAN binds monovalent Cu in oxides too weakly against divalent Cu and the metal, by about 0.1 eV for each Cu atom in our test against measurement. So it makes Cu₂O unstable against CuO and Cu, though the real one is stable.", "r²SCAN+U can choose the wrong magnetic order, or give one to a crystal that really has none."], "caution": "The crystal's structure or ground state is in some doubt; see the notes after the results.", "structure": {"cell": {"a": 5.727, "c": 14.156}, "sites": [["Cu", "3a", 0, 0, 0], ["Co", "6c", 0, 0, 0.3753], ["Co", "9d", 0.5, 0, 0.5], ["O", "6c", 0, 0, 0.2364], ["O", "18h", 0.1509, 0.8491, 0.0909]], "relaxed_in": "r²SCAN+U (U = 2.3 eV on Co)", "starting_structure": "a calculated one from the Materials Project"}, "values": {"is_altermagnet": false, "largest_spin_moment_within_a_sphere_μB": 2.42}, "ground_state": {"method": "r²SCAN+U", "program": "dft", "energy_above_hull_meV_per_atom": 8, "magnetic_order": "antiferromagnetic"}, "notes_on_the_results": {"notes": ["In the calculated order, spins are opposed in all of the Co1–Cu pairs at 3.36 Å and in none of the Co1–Co1 pairs at 3.51 Å. An element's sites are numbered as they come in the structure. The real crystal's pattern can be another.", "It isn't an altermagnet, since a translation takes one spin's atoms to the other's, which makes the two spins' bands the same at every k-point. None of the orders that were searched is one.", "The remaining notes are on the crystal's structure and ground state.", "The crystal's relaxation began in space group C2/m with 28 atoms in the primitive cell, and ended within 0.03 Å of the higher symmetry of space group R-3m.", "One compound that might be among its lowest competing phases, Cu₅Co₁₉O₃₂ (structure by analogy, space group R3m, with 56 atoms in its primitive cell), went uncalculated, so the energy above the hull may be too low.", "The crystal has moments on Cu, which has no U, and in our tests on such compounds the gap in r²SCAN+U was typically a third of HSE06's."]}}